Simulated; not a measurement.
{"formula": "Fe2NbGa", "space_group": "P4/mmm", "property": "magnetocrystalline anisotropy and orbital moments", "method": {"name": "r²SCAN with spin–orbit coupling, in the projected form, by second variation, summed by tetrahedra, without the spins' canting", "program": "dft", "known_error": "On 20 ferromagnetic metals in our tests, given their measured structures and orders, it had the measured easy direction for 16 and the anisotropy constant within a factor of two for 10, but another order can reverse its sign. r²SCAN has no unique form for spins that can tilt. On 60 random magnets with small cells, in the DFT code but with smearing, older PAW data and coarser k-meshes, the spin–orbit part in its multicollinear form, which we trust less, differed from the projected form's by a median of 21%, and had the other sign for 6."}, "notes": ["The anisotropy is for 0 K, and includes the dipolar energy. We haven't tested the orbital moments against measurements.", "The remaining notes are on the crystal's structure and ground state.", "r²SCAN puts the magnetic metals Cr, Fe and Co too low in energy beside many of their compounds, so one that has been made can seem unstable, most of all where that element is among its competing phases.", "r²SCAN can give a metal moments that are too large, or that the real one lacks, and can choose the wrong order."], "caution": "The crystal's structure or ground state is in some doubt; see the notes after the results.", "values": {"anisotropy_constant_MJ_per_m3": 1.03, "anisotropy_energy_meV_per_magnetic_atom": 0.18, "easy_axis": "c", "direction_is_clear_of_the_k_point_error": true, "orbital_moments_μB": {"spins along c": {"Fe": 0.048}, "spins along a": {"Fe": 0.048}}}, "structure": {"cell": {"a": 4.15, "c": 3.168}, "sites": [["Fe", "2e", 0, 0.5, 0.5], ["Nb", "1a", 0, 0, 0], ["Ga", "1c", 0.5, 0.5, 0]], "relaxed_in": "r²SCAN", "starting_structure": "a calculated one from the Open Quantum Materials Database"}, "ground_state": {"method": "r²SCAN", "program": "dft", "energy_above_hull_meV_per_atom": 131, "magnetic_order": "antiferromagnetic"}, "notes_on_the_results": {"notes": ["In the calculated order, spins are parallel out to 2.93 Å, and opposed in all of the Fe–Fe pairs at 3.17 Å and in none at 4.15 Å. The real crystal's pattern can be another.", "Spin–orbit coupling is added to the collinear state by second variation. In r²SCAN the spin moments within atomic spheres are Fe ±2.30 μB.", "The easy axis is c. Spins at right angles to it, along a, cost 0.176 meV per magnetic atom more, so K = 1.03 MJ/m³, to within about 0.01 from the k-points and how they are summed.", "In meV per magnetic atom, the energy along a less that along c is made of +0.233 from spin–orbit coupling in second variation with smearing, +0.002 from removing the smearing and −0.059 from the dipolar fields between the atoms (without a sample's shape). Half the change in each element's spin–orbit energy is Fe +0.096, Nb +0.128, Ga +0.009. That splits what two elements cause together equally between them, and would add up to the first part if second order were exact.", "Orbital moments are means over a site's atoms, projected on orthogonalised (Löwdin) atomic orbitals, in second variation, and positive where parallel to the atom's spin.", "The dipolar part is summed over the spin density of the run without spin–orbit coupling. It leaves out each atom's field on itself, taking an atom to be all the points that lie nearest to it. With touching spheres as the atoms, it would be −0.056 meV per magnetic atom, in place of −0.059.", "In its projected form, r²SCAN sees the spin density only along the direction that is being tested, so a tilt of the spins away from that direction has no exchange field. Symmetry lets the spins cant when they lie along some of these directions. The projected form leaves out the energy of that canting, which can exceed the whole anisotropy, and reverse its sign.", "The finest k-mesh has 3,456 points. The directions' energies are summed on it by tetrahedra, which have no smearing but converge more slowly with the k-mesh. The density, the spin and orbital moments and the elements' shares have a Gaussian smearing of 0.1 eV. The PAW data and the cutoff, of 561 eV, are the defaults of the DFT code.", "The remaining notes are on the crystal's structure and ground state.", "Another structure of this formula, one from the Materials Project in space group Fm-3m, lies 40 meV per atom below the crystal."]}, "run_times": {"this_property": ["r²SCAN single point (8 atoms, 432 k-points, spin-polarised): 52 s on 4 vCPUs (Intel Xeon).", "NumPy and SciPy, dipolar sum over the spin density: 9 s on 4 vCPUs (Intel Xeon).", "r²SCAN single point with force-theorem magnetic anisotropy, continued from the converged state (8 atoms, 432 k-points, 3,456-point k-mesh for the non-self-consistent bands, spin-polarised): 9.9 min on 4 vCPUs (Intel Xeon).", "Together these used 44 vCPU-minutes."]}}